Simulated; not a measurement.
{"formula": "Fr2AgGaCl6", "space_group": "Fm-3m", "property": "refractive index and optical absorption", "method": {"name": "r²SCAN+rVV10 by independent particles, moved to HSE06's gap, without excitons, local fields, phonons or spin–orbit coupling", "program": "dft", "known_error": "In our tests on 54 crystals with direct gaps over 1.2 eV, it missed the refractive index measured below the gap by 3% on average, while Abbe numbers were about a quarter too high, and absorption near the edge was often only half the measured."}, "notes": ["The onsets share the error of HSE06's gap. In our tests on 80 compounds of Cu or Ag, HSE06 missed the measured gap by 0.35 eV on average, and was usually too narrow.", "The remaining notes are on the crystal's structure and ground state.", "Nearly all the compounds of Fr from which the hull is built are copies of like elements' compounds, so a missing competing phase is likelier than usual.", "r²SCAN+rVV10 puts Cu's and Ag's filled d levels too high, so such a compound's gap is typically 1 to 2 eV too narrow, and can close."], "caution": "Some of these results are doubtful; see the notes after them.", "structure": {"cell": {"a": 10.258}, "sites": [["Fr", "8c", 0.25, 0.25, 0.25], ["Ag", "4a", 0, 0, 0], ["Ga", "4b", 0.5, 0.5, 0.5], ["Cl", "24e", 0.2665, 0, 0]], "relaxed_in": "r²SCAN+rVV10", "starting_structure": "a guess, made by putting other elements into another crystal's structure, with its cell estimated from like compounds, by learned potentials and a fit to DFT's volumes"}, "values": {"refractive_index_at_long_wavelengths": 1.9, "electronic_permittivity": 3.63, "refractive_index_at_589_nm": 1.96, "abbe_number": null, "onset_of_direct_absorption_at_1_per_μm_eV": 3.07, "onset_above_band_gap_eV": 0.73, "onset_of_direct_absorption_at_10_per_μm_eV": 4.24, "direct_absorption_at_589_nm_per_μm": 0, "efficiency_of_an_ideal_solar_cell_0.5_μm_thick_by_direct_absorption_percent": 5.5}, "ground_state": {"method": "r²SCAN+rVV10", "program": "dft", "energy_above_hull_meV_per_atom": 18, "magnetic_order": "none"}, "notes_on_the_results": {"notes": ["Every transition is moved up by 0.87 eV, which makes the least direct gap 2.34 eV, as in HSE06. That is also its band gap.", "The transition across r²SCAN+rVV10's least direct gap, at Γ, is forbidden or nearly so: its Kane energy 2|p|²/m is under 0.01 eV. The first transition at that point whose mean Kane energy is 1 eV or more lies 0.97 eV higher.", "Direct absorption that is under 1 per μm, but can still matter in a thick piece, begins at the least direct gap of 2.34 eV.", "Up to 9 eV, the mean ε₂, smoothed by 0.1 eV, has peaks of 1.7 at 4.7 eV, 2.0 at 6.5 eV and 3.0 at 8.3 eV.", "The index rises by 0.0560 from 656 to 486 nm, for an Abbe number of 17.2, which doesn't count, since the crystal absorbs at or near those wavelengths.", "Sunlight (AM1.5G) offers 8.3 mA/cm² above the band gap of 2.34 eV, of which a film 500 nm thick on a mirror, with no reflection at its front, absorbs 3.0. With only the radiative loss of a perfect absorber with that gap, a film's efficiency would be 5.5%."]}, "run_times": {"this_property": ["HSE06 single point (10 atoms, 4×4×4 k-mesh): 27 s on 16 vCPUs (Intel Xeon).", "r²SCAN+rVV10 single point with independent-particle optics, 2 runs (10 atoms, 4×4×4 k-mesh): 32 s (1 k-point for the optics, 16 empty bands) and 2.1 min (49 empty bands, k·p interpolation between the k-points) on 4 vCPUs (Intel Xeon).", "Together these used 18 vCPU-minutes."]}}